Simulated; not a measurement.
{"fragment": "CH3CCH2", "formula": "C3H5", "face": "tetragonal MoSi₂(110)", "about": "Part of a network of reactions for the thermal atomic layer deposition of MoSi2 on itself. The slab was cut from the crystal at rev-vdW-DF2's lattice (a = 3.215, c = 7.867 Å), and is 6.8 Å thick, with its lowest 50% of atoms held and Mo and Si outermost. In rev-vdW-DF2 its surface energy is 8% above that of the lowest face that was tried, (112), at chemical potentials midway between those of the film's equilibria with its two neighbouring solids. In rev-vdW-DF2's tests of this slab with Cl, CO and an adatom, a finer k-mesh than the energies' moved an energy of adsorption by up to 0.005 eV (0.2%), a wider cell (where the site was the same) by 0.007 eV (0.3%), and more held layers by 0.04 eV (2.1%), where the percentages are of those energies' mean size. The film is taken to be this form of the crystal, though it may grow in another, or be amorphous.", "method": "Plane-wave PAW DFT. rev-vdW-DF2 made the structures and vibrations, from starts that learned potentials proposed, and r²SCAN+rVV10, optB88-vdW and RPBE are single points on those structures. optB88-vdW is close kin to rev-vdW-DF2, so their agreement shows little, and RPBE has no dispersion, so it binds large fragments too weakly. A star marks what is adsorbed. Each fragment is alone in its cell on a clean face, where a film that grows is crowded and rough. Energies are electronic, with no zero-point energy unless they say so. The slab is Mo28Si56, with its lowest 42 atoms held, in a cell of 1.25 nm² by 25 Å, with a dipole correction. Its k-mesh is 2×2 shifted for structures and 3×3 for energies, which are extrapolated from a Gaussian smearing of 0.2 eV. Each energy had a search for lower electronic states. rev-vdW-DF2's also tested for a magnet, and the other methods have spin only where it found one. Free molecules and solids were relaxed in rev-vdW-DF2 too, in cells and meshes of their own, and each method has one cutoff for them and the slab. Atoms count as bonded within 1.22 times the sum of their covalent radii plus 0.1 Å, and hollows of different stacking aren't told apart. Wavenumbers are with the slab held still, so by the reduced mass the stretch of a bond to one of its atoms is too low, by up to about half where that atom is much the lighter.", "search": "The learned potential PET-MAD relaxed 112 starts, which were made by docking it at random sites. It then tried 64 changes to the lowest. Another learned potential relaxed 144 more starts. DFT relaxed 5 of the proposed structures.", "known_errors": ["Against 9 binding energies of H, O and small molecules on Ru, Rh and Ir, derived from measurements, the mean absolute error was 0.33 eV (29% of the mean size) in rev-vdW-DF2, 0.49 (43%) in r²SCAN+rVV10, 0.33 (29%) in optB88-vdW and 0.29 (25%) in RPBE. In rev-vdW-DF2, all of them were too strong. RPBE's error is mostly that of NH₃ and two alkanes, which it binds too weakly or not at all. In rev-vdW-DF2, 7 differences between them of over 0.2 eV (0.61 on average) were 25% off, and 100% had the right sign. So rev-vdW-DF2 missed our pass mark (0.2 eV and 25%, with differences under 50% off and 85% right in sign). Trends between faces are barely tested. No measured case had a halogen, a precursor or a large ligand, or was on Mo or a compound.", "A random 75 early fragments were searched again, about three times as hard and from another seed. In rev-vdW-DF2 that found a state over 0.1 eV lower (3% of a mean formation energy) in 6 of them, by at most 0.8 eV. The larger ones among them had had about 50 to 65 starts on PET-MAD, where later ones have 112."], "formation_energy_eV": {"reaction": "3 CH4(g) → CH3CCH2* + 3.5 H2(g)", "rev-vdW-DF2": 2.0, "r²SCAN+rVV10": 2.24, "optB88-vdW": 2.1, "RPBE": 3.3, "range": "1.30 eV, 54% of their mean size (0.24 eV without RPBE)", "signs": "agree"}, "in_rev-vdW-DF2": {"bonded": "C to 1 Mo and 1 Si (×2); H to 1 Mo (×2); C to 1 Mo", "bonds_to_the_slab_Å": {"C1–Si(s)": [1.95], "C1–Mo(s)": [2.58], "H2–Mo(s)": [2.17], "C4–Si(s)": [1.87], "C4–Mo(s)": [2.31], "C5–Mo(s)": [2.52], "H8–Mo(s)": [2.0]}, "own_bonds_Å": {"C1–H2": 1.14, "C1–H3": 1.1, "C1–C4": 1.5, "C4–C5": 1.48, "C5–H6": 1.1, "C5–H7": 1.1, "C5–H8": 1.19}, "bader_charge_e": -1.53, "bader_charges_e": {"C1": -0.64, "H2": -0.04, "H3": 0.04, "C4": -0.87, "C5": -0.04, "H6": 0.04, "H7": 0.04, "H8": -0.05}, "work_function_eV": {"clean": 4.45, "with_it": 4.06}, "d_band_centre_of_the_bonded_atoms_when_clean_eV": -0.11, "largest_move_of_a_slab_atom_Å": 0.23, "wavenumbers_cm-1": "167 209 293 328 343 407 457 538 617 874 936 1007 1037 1106 1192 1272 1372 1389 1541 2113 2496 2919 2929 2989", "poses_and_their_eV_above_it_on_the_structures_mesh": [["C to 1 Mo and 1 Si (×2); H to 1 Mo (×2); C to 1 Mo", 0.0], ["C to 1 Mo and 1 Si (×2); H to 1 Mo", 0.08], ["C to 1 Mo (×2); C to 1 Mo and 2 Si; H to 1 Mo", 0.25], ["C to 1 Mo; C to 1 Mo and 1 Si", 0.28], ["C to 1 Mo", 0.89]], "structure_Å": "C1 0.00 0.00 1.69; H2 -0.65 -0.90 1.95; H3 0.80 0.00 2.45; C4 -0.79 1.25 1.47; C5 -0.72 2.43 2.36; H6 -0.10 2.25 3.26; H7 -1.70 2.85 2.65; H8 -0.18 3.38 1.90; Si(s) 0.91 0.29 -0.01; Mo(s) -0.88 -1.67 -0.07; Si(s) -1.94 0.87 0.06; Mo(s) -0.05 2.86 -0.03"}, "run_times": ["a search for a fragment's poses with the learned potential PET-MAD (92 atoms): 394 s on 16 vCPUs (AMD EPYC).", "relaxations with a learned potential, and not DFT (92 atoms): 16 s on one shared H100.", "rev-vdW-DF2 relaxation of a slab, 6 runs (84 to 92 atoms): 23 to 248 s each on 16 vCPUs (AMD EPYC, Intel Xeon).", "rev-vdW-DF2 single point on a slab, with a search for lower electronic states, 4 runs (84 to 92 atoms): 23 to 415 s each on 16 vCPUs (AMD EPYC).", "r²SCAN+rVV10 single point on a slab, with a search for lower electronic states, 2 runs (84 to 92 atoms): 89 to 148 s each on 16 vCPUs (AMD EPYC).", "optB88-vdW single point on a slab, with a search for lower electronic states, 2 runs (84 to 92 atoms): 34 to 125 s each on 16 vCPUs (AMD EPYC, Intel Xeon).", "RPBE single point on a slab, with a search for lower electronic states, 2 runs (84 to 92 atoms): 37 s each on 16 vCPUs (AMD EPYC).", "rev-vdW-DF2 force constants of an adsorbate by finite differences in the DFT code, 2 runs (92 atoms): 748 to 993 s each on 16 vCPUs (AMD EPYC, Intel Xeon)."]}